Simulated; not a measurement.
{"formula": "Ti3InN", "space_group": "Pm-3m", "property": "vacancy", "of": {"defect": "N vacancy", "charge": 0}, "method": {"name": "r²SCAN supercell, relaxed in a fixed cell", "program": "dft", "known_error": "In 25 pure metals the vacancy's energy was 0.3 eV from the measured one on average and up to 1.1 eV off; no alloy or metallic compound was checked, and of magnetic compounds only two oxides, whose O vacancies were 0.3 and 0.9 eV too high."}, "notes": ["Those differ slightly, which adds to the error of any difference between the runs, and can by itself fail a check.", "It is in an antiferromagnetic supercell of 60 atoms that repeats every 9.5 Å.", "In the compound the chemical potential of N is at most its element's, and wherever it is lower, the vacancy costs less by as much.", "The remaining notes are on the crystal's structure and ground state.", "A real form can lie above another if it is made at high pressure or temperature. DFT can also misrank two forms, as r²SCAN puts rutile above anatase, and hcp Co above bcc."], "caution": "The crystal's structure or ground state is in some doubt; see the notes after the results.", "values": {"formation_energy_with_its_atom_put_in_its_element_eV": 3.99, "the_same_with_no_atom_moved_eV": 4.11, "element_as": "N₂ molecules", "change_of_net_moment_muB": 2.0}, "structure": {"cell": {"a": 4.194}, "sites": [["Ti", "3c", 0, 0.5, 0.5], ["In", "1a", 0, 0, 0], ["N", "1b", 0.5, 0.5, 0.5]], "relaxed_in": "r²SCAN", "starting_structure": "a calculated one from the Materials Project"}, "ground_state": {"method": "r²SCAN", "program": "dft", "energy_above_hull_meV_per_atom": 28, "magnetic_order": "antiferromagnetic"}, "notes_on_the_results": {"notes": ["Relaxing moves the nearest atoms: 6 Ti by between 0.13 Å inwards and 0.01 Å outwards.", "A learned potential (PET-OMat) gave DFT its first guess, and found no other low minimum by pushing the atoms around this vacancy.", "The remaining notes are on the crystal's structure and ground state.", "The crystal lies 28 meV per atom above another structure of this formula, one from OQMD in space group Cmcm.", "DFT often gives a metal weak moments that the real one lacks, so this one's may not be real.", "In its magnetic order, a distortion strains the crystal by up to 2.8% and shifts atoms by up to 0.02 Å, which is averaged out in the structure that is given."]}, "run_times": {"this_property": ["The learned potential PET-OMat, relaxations of a supercell with a vacancy (59 atoms, 1 defect position): 58 s on 16 vCPUs (AMD EPYC).", "r²SCAN relaxation in a fixed cell, with its SCF unconverged (59 atoms, 3×3×3 k-mesh, spin-polarised): 17 min on 16 vCPUs (AMD EPYC).", "r²SCAN relaxation in a fixed cell (59 atoms, 3×3×3 k-mesh, spin-polarised, 7 steps): 79 min on 32 vCPUs (AMD EPYC).", "r²SCAN single point, 3 runs (spin-polarised): from 79 s (10 atoms, 960 k-points) to 11 min (59 atoms, 160 k-points) on 16 vCPUs (AMD EPYC), summing to 16 min.", "r²SCAN single point (10 atoms, 162 k-points, spin-polarised): 32 s on 4 vCPUs (AMD EPYC).", "r²SCAN relaxation in a fixed cell (60 atoms, 3×3×3 k-mesh, spin-polarised, 5 steps): 2.5 min on 16 vCPUs (AMD EPYC).", "Together these used 52 vCPU-hours.", "Its runs, timed or not, include those on the perfect crystal, but not any shared ones behind its element's energy."]}}